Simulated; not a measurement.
{"formula": "Li4Mn3Sb(PO4)4", "space_group": "P1", "property": "Mössbauer parameters", "of": {"nucleus": "121Sb"}, "method": {"name": "r²SCAN", "program": "dft", "known_error": "In our tests its isomer shifts missed 16 measured ones by 0.5 mm/s on average, and its quadrupole couplings missed 83 measured ones of various elements, three of them Sb's, by 10% in the median."}, "notes": ["The parameters are for atoms at rest. Velocities are for the γ ray of 37.13 keV. They are calculated without the U, on the structure and in the magnetic order that r²SCAN+U gave. The coupling is eQVzz, for the ground level's tabulated quadrupole moment Q of −543 mb (Stone, IAEA, INDC(NDS)-0833, 2021).", "The hyperfine field rests on the calculated magnetic order, leaves out its orbital and dipolar parts, and isn't given as a value. At Sb in Pd₂MnSb it was 15% too large (Phys. Rev. C 13, OSTI 7362589).", "The isomer shift is against InSb, from the density at the nucleus by a straight line that is fitted to the measured shifts of 16 sites. In our tests that line put InSb itself at +0.47 mm/s, and not at zero. How well it ranks similar crystals hasn't been tested.", "Spin–orbit coupling is left out, which can move the gradients at and beside Sb. In our tests it moved some heavy elements' by next to nothing, and Bi's in Bi₂Se₃ by over half.", "The gradients are those of the magnetic state, whose order, uneven filling of the orbitals or slight distortion can give a site a gradient or an asymmetry that the structure's symmetry forbids.", "The remaining notes are on the crystal's structure and ground state.", "In our tests on oxides of divalent Mn or Ni, the gap in r²SCAN with a U was mostly too narrow, by up to 1.8 eV.", "r²SCAN+U can choose the wrong magnetic order, or give one to a crystal that really has none."], "caution": "The crystal's structure or ground state is in some doubt; see the notes after the results.", "values": {"sites": {"Sb": {"isomer_shift_mm_per_s": -6.95, "quadrupole_coupling_mm_per_s": 25.43, "Vzz_1e21_V_per_m2": -58.0, "asymmetry": 0.51, "Vzz_axis": "at 88° to its shortest bond (to O)", "contact_hyperfine_field_T": null}}}, "structure": {"cell": {"a": 4.801, "b": 6.106, "c": 11.2, "alpha": 97.69, "beta": 97.7, "gamma": 90.26}, "sites": [["Li", "1a", 0, 0, 0], ["Li", "1a", 0.0168, 0.5265, 0.0198], ["Li", "1a", 0.6262, 0.6225, 0.4966], ["Li", "1a", 0.6908, 0.1115, 0.4679], ["Mn", "1a", 0.1265, 0.3301, 0.276], ["Mn", "1a", 0.1875, 0.9349, 0.6798], ["Mn", "1a", 0.6058, 0.8139, 0.2139], ["Sb", "1a", 0.5836, 0.3199, 0.7787], ["P", "1a", 0.0657, 0.413, 0.5718], ["P", "1a", 0.2269, 0.8632, 0.3942], ["P", "1a", 0.4072, 0.7474, 0.9285], ["P", "1a", 0.634, 0.2878, 0.099], ["O", "1a", 0.2558, 0.9241, 0.8597], ["O", "1a", 0.2944, 0.5133, 0.8593], ["O", "1a", 0.2972, 0.7709, 0.0531], ["O", "1a", 0.3188, 0.2909, 0.1016], ["O", "1a", 0.3367, 0.6442, 0.3315], ["O", "1a", 0.3463, 0.0474, 0.3305], ["O", "1a", 0.3855, 0.8949, 0.5258], ["O", "1a", 0.3904, 0.4189, 0.5873], ["O", "1a", 0.7242, 0.7544, 0.9404], ["O", "1a", 0.726, 0.2557, 0.9697], ["O", "1a", 0.7833, 0.1034, 0.1645], ["O", "1a", 0.788, 0.5051, 0.1645], ["O", "1a", 0.9088, 0.8669, 0.3883], ["O", "1a", 0.9262, 0.3723, 0.4379], ["O", "1a", 0.9547, 0.6333, 0.6279], ["O", "1a", 0.9641, 0.211, 0.6282]], "relaxed_in": "r²SCAN+U (U = 1.7 eV on Mn)", "starting_structure": "a calculated one from the Alexandria database"}, "ground_state": {"method": "r²SCAN+U", "program": "dft", "energy_above_hull_meV_per_atom": 74, "magnetic_order": "ferrimagnetic"}, "notes_on_the_results": {"notes": ["At Sb the calculation gives a contact hyperfine field of +22.8 T, counted as positive along the crystal's net spin moment.", "By Löwdin's projections, Sb's valence shell holds 1.85 s and 2.08 p electrons, of which the p orbital along the axis of Vzz holds 1.07 electrons, and the two across it 0.51 each on average. These counts move charge from anions to cations, so they compare only between sites with like neighbours, and to about 0.03 electron. In our tests such counts followed large changes of a gradient, but not always those of about 10%. In a few test crystals an s electron was worth about −19 mm/s of shift, and a p electron +1.", "The remaining notes are on the crystal's structure and ground state.", "The crystal's relaxation began in space group Pm with 28 atoms in the primitive cell, and didn't keep that symmetry."]}, "run_times": {"this_property": ["r²SCAN single point, 2 runs (56 atoms, spin-polarised): 29 s (18 k-points) and 1.9 min (75 k-points) on 16 vCPUs (Intel Xeon).", "r²SCAN single point with electric field gradients (56 atoms, 75 k-points, spin-polarised): 5.1 min on 16 vCPUs (Intel Xeon).", "r²SCAN single point (56 atoms, 75 k-points, spin-polarised): 6.0 min on 16 vCPUs (Intel Xeon).", "Together these used 3.6 vCPU-hours."]}}